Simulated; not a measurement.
{"material": "amorphous Ta₀.₉La₀.₁O₁.₄₆N₀.₆₃ on GaN", "family": "amorphous insulators on GaN and silicon carbide", "design": {"channel": "GaN", "host": "Ta", "guest": "La", "share": 0.1, "nitrogen": 0.3}, "what": "one cell of amorphous Ta₀.₉La₀.₁O₁.₄₆N₀.₆₃", "formula": "La3Ta29N20O47", "method": "Quenched from the melt with the learned potential PET-MAD, which also gave the vibrations, and relaxed with its cell in r²SCAN (our DFT code). The gap with vibrations is from one snapshot, so its difference from the gap at rest is noisy. A gap is at Γ. It passes over one filled level for every 20 anions, and up to as many empty ones that are spread over fewer than ten atoms. The optical permittivity is from r²SCAN in VASP.", "check_against_measurements": {"summary": "Barriers for holes were compared with 18 photoemission values from three groups, mostly of simple oxides on GaN. A change of insulator within one group's values was 0.63 eV off, against 1.03 eV for predicting no change, but among the metal oxides alone it was hardly better than predicting no change. Barriers for electrons failed the same check (1.6 eV off, no better than no change), and oxynitrides, the interface's own dipole and the other properties are unchecked.", "properties": {"barrier for holes": {"bar": "missed, with an error in a change of 0.63 eV, where 0.5 was allowed and predicting no change gives 1.03", "least_change_taken_as_resolved": "0.65 eV"}}, "failed": {"barrier for electrons": "an error in a change of 1.63 eV, against a bar of 0.50 and 1.60 for predicting no change"}}, "known_limit": "Against 12 measured cases on GaN and SiC, ten of this method's conduction edges were within about 0.8 eV, as often high as low. MgO's was about 3 eV too low, and that of an oxide of Al and Ti 1.5 eV too high. So a change in the barrier for electrons between insulators was no better than predicting none.", "caveats": ["By our own rule, a cell is partly crystallised if its cations' strongest Bragg peak is over half a perfect crystal's. Glassy ones have 0.15 to 0.4 of it, and some lie between.", "The hybrid's gaps of these glasses can miss those of real films by about 2 eV either way. Silica's is 9.9 eV against a measured 8.9 (Afanas'ev and Stesmans, 2000), and MgO's barriers on GaN are 2.3 eV for holes and 0.1 for electrons, against a measured 1.2 and 2.8 (Supardan and colleagues, 2019)."], "quench_ps": 14.4, "partly_crystallised": false, "density_g_cm3": 7.587, "optical_permittivity_zz": 4.746, "gap_ev": {"r2scan": 2.822, "hse06": 3.64, "dielectric_dependent_pbe0": 4.087, "dielectric_dependent_pbe0_with_vibrations": 4.206}, "cations": {"La": {"anions_around": 8.0, "median_bond_angstrom": 2.54}, "Ta": {"anions_around": 5.379, "median_bond_angstrom": 1.971}}, "largest_force_left_ev_angstrom": 0.033, "structure_from_learned_potential": {"lattice_angstrom": [[11.445, 0.0, 0.0], [0.0, 11.445, 0.0], [0.0, 0.0, 11.445]], "sites_fractional": [["La", 0.5136, 0.5144, 0.3159], ["O", 0.1438, 0.3396, 0.734], ["N", 0.5855, 0.2088, 0.3963], ["O", 0.5631, 0.9251, 0.2417], ["Ta", 0.6607, 0.8924, 0.9297], ["Ta", 0.4707, 0.2604, 0.1173], ["Ta", 0.914, 0.5806, 0.6593], ["Ta", 0.4359, 0.3441, 0.8533], ["O", 0.0543, 0.1947, 0.9022], ["N", 0.2866, 0.0256, 0.0377], ["N", 0.6333, 0.2841, 0.145], ["Ta", 0.7773, 0.3513, 0.2259], ["N", 0.1468, 0.6741, 0.8696], ["O", 0.39, 0.3715, 0.2181], ["N", 0.152, 0.6019, 0.6525], ["Ta", 0.8915, 0.9138, 0.6958], ["Ta", 0.6454, 0.5793, 0.847], ["N", 0.2062, 0.1191, 0.5924], ["Ta", 0.5709, 0.2694, 0.5586], ["O", 0.7615, 0.2253, 0.8367], ["O", 0.0714, 0.8141, 0.2623], ["O", 0.1899, 0.9024, 0.4347], ["O", 0.2245, 0.8684, 0.6759], ["O", 0.565, 0.5315, 0.5172], ["O", 0.3168, 0.5738, 0.2493], ["Ta", 0.6902, 0.8398, 0.3113], ["O", 0.4031, 0.3036, 0.5091], ["O", 0.838, 0.2579, 0.0646], ["Ta", 0.122, 0.7458, 0.7231], ["Ta", 0.0641, 0.7269, 0.0072], ["La", 0.407, 0.0454, 0.8432], ["O", 0.3261, 0.5281, 0.5235], ["O", 0.2001, 0.0529, 0.8256], ["O", 0.3394, 0.2309, 0.7912], ["Ta", 0.1692, 0.4936, 0.8052], ["Ta", 0.6077, 0.9674, 0.6168], ["O", 0.8289, 0.6426, 0.5126], ["Ta", 0.1056, 0.1777, 0.7459], ["O", 0.9939, 0.4908, 0.5396], ["N", 0.3331, 0.4873, 0.7807], ["Ta", 0.2663, 0.2251, 0.4721], ["N", 0.1308, 0.3685, 0.1887], ["O", 0.1557, 0.4539, 0.9661], ["N", 0.4967, 0.9061, 0.9961], ["O", 0.8435, 0.4826, 0.1504], ["Ta", 0.6783, 0.6506, 0.5685], ["Ta", 0.1316, 0.0433, 0.9834], ["O", 0.4349, 0.9403, 0.6108], ["O", 0.1436, 0.635, 0.3895], ["N", 0.9544, 0.7426, 0.7073], ["O", 0.064, 0.1289, 0.1185], ["O", 0.6999, 0.4248, 0.3408], ["Ta", 0.0077, 0.9172, 0.3815], ["O", 0.3526, 0.3623, 0.0134], ["O", 0.534, 0.6391, 0.712], ["Ta", 0.4407, 0.5137, 0.6483], ["Ta", 0.2096, 0.7122, 0.2496], ["N", 0.1594, 0.6332, 0.1149], ["O", 0.3736, 0.0718, 0.4366], ["O", 0.6316, 0.7142, 0.3948], ["O", 0.5887, 0.9409, 0.7879], ["N", 0.5229, 0.2177, 0.9482], ["O", 0.7376, 0.3041, 0.58], ["O", 0.2153, 0.1859, 0.321], ["O", 0.6192, 0.5663, 0.1538], ["O", 0.745, 0.7656, 0.1761], ["Ta", 0.7495, 0.6227, 0.0796], ["O", 0.9799, 0.4947, 0.7909], ["Ta", 0.4082, 0.9485, 0.1239], ["La", 0.947, 0.3972, 0.9748], ["O", 0.7608, 0.5025, 0.9428], ["Ta", 0.5162, 0.0731, 0.3498], ["N", 0.4495, 0.1099, 0.1928], ["Ta", 0.7973, 0.1898, 0.6803], ["O", 0.9126, 0.276, 0.2911], ["N", 0.5758, 0.1361, 0.6481], ["O", 0.957, 0.2173, 0.67], ["Ta", 0.1544, 0.5195, 0.5005], ["O", 0.9162, 0.6632, 0.0227], ["O", 0.617, 0.9602, 0.444], ["Ta", 0.2762, 0.9683, 0.5532], ["O", 0.9765, 0.8955, 0.5386], ["N", 0.7094, 0.0316, 0.0126], ["O", 0.327, 0.823, 0.209], ["N", 0.751, 0.5644, 0.7038], ["O", 0.5307, 0.4863, 0.9115], ["N", 0.5227, 0.378, 0.6997], ["N", 0.6686, 0.7129, 0.9478], ["Ta", 0.2483, 0.4575, 0.1267], ["N", 0.7787, 0.0293, 0.6321], ["N", 0.0694, 0.8916, 0.9996], ["Ta", 0.6983, 0.1912, 0.9945], ["O", 0.8059, 0.8862, 0.8348], ["O", 0.0197, 0.0726, 0.3496], ["O", 0.8415, 0.8976, 0.3463], ["O", 0.6827, 0.81, 0.6168], ["O", 0.002, 0.0132, 0.7481], ["Ta", 0.0656, 0.2176, 0.2503], ["O", 0.1662, 0.355, 0.4665]]}, "structure_after_r2scan": {"lattice_angstrom": [[11.382, -0.129, 0.337], [-0.129, 11.101, 0.016], [0.337, 0.016, 11.61]], "sites_fractional": [["La", 0.4898, 0.5098, 0.3354], ["O", 0.1432, 0.3463, 0.7352], ["N", 0.6723, 0.1502, 0.3046], ["O", 0.5891, 0.904, 0.2344], ["Ta", 0.6474, 0.8948, 0.922], ["Ta", 0.4511, 0.2569, 0.1045], ["Ta", 0.9241, 0.575, 0.6723], ["Ta", 0.4197, 0.3351, 0.8496], ["O", 0.0454, 0.1919, 0.8994], ["N", 0.2693, 0.0309, 0.0348], ["N", 0.6067, 0.2997, 0.1245], ["Ta", 0.7386, 0.3017, 0.2416], ["N", 0.144, 0.6869, 0.8782], ["O", 0.3738, 0.369, 0.2117], ["N", 0.1525, 0.61, 0.6652], ["Ta", 0.8848, 0.9113, 0.6875], ["Ta", 0.6517, 0.5812, 0.8581], ["N", 0.2259, 0.129, 0.5815], ["Ta", 0.5944, 0.3192, 0.5428], ["O", 0.7517, 0.2252, 0.825], ["O", 0.068, 0.8142, 0.2613], ["O", 0.1943, 0.9078, 0.429], ["O", 0.2359, 0.8715, 0.6663], ["O", 0.5804, 0.5209, 0.5333], ["O", 0.305, 0.5713, 0.2617], ["Ta", 0.7086, 0.8286, 0.3189], ["O", 0.4485, 0.307, 0.4481], ["O", 0.8148, 0.2469, 0.0717], ["Ta", 0.1204, 0.7595, 0.7334], ["Ta", 0.0585, 0.7241, 0.0215], ["La", 0.3882, 0.023, 0.8294], ["O", 0.3463, 0.5564, 0.5334], ["O", 0.1806, 0.0339, 0.8269], ["O", 0.312, 0.2213, 0.7985], ["Ta", 0.1605, 0.4977, 0.8148], ["Ta", 0.6197, 0.983, 0.6083], ["O", 0.8484, 0.6321, 0.5246], ["Ta", 0.1076, 0.1757, 0.7453], ["O", 0.0107, 0.4774, 0.5533], ["N", 0.3291, 0.4932, 0.7888], ["Ta", 0.2952, 0.2271, 0.4476], ["N", 0.12, 0.3759, 0.1971], ["O", 0.1473, 0.4601, 0.9748], ["N", 0.4768, 0.9036, 0.9803], ["O", 0.8004, 0.4698, 0.172], ["Ta", 0.6952, 0.6519, 0.5769], ["Ta", 0.1123, 0.0445, 0.9852], ["O", 0.4425, 0.9614, 0.6143], ["O", 0.144, 0.6484, 0.4089], ["N", 0.9531, 0.7413, 0.7207], ["O", 0.0508, 0.1361, 0.1235], ["O", 0.659, 0.3807, 0.368], ["Ta", 0.0178, 0.9185, 0.3878], ["O", 0.3391, 0.3628, 0.009], ["O", 0.5478, 0.6515, 0.7181], ["Ta", 0.4415, 0.5303, 0.6622], ["Ta", 0.2087, 0.7172, 0.26], ["N", 0.1686, 0.6421, 0.1203], ["O", 0.3956, 0.0708, 0.4223], ["O", 0.6497, 0.7012, 0.4116], ["O", 0.5899, 0.9569, 0.777], ["N", 0.5087, 0.2129, 0.9345], ["O", 0.7598, 0.3437, 0.5794], ["O", 0.2165, 0.1911, 0.3169], ["O", 0.5877, 0.5825, 0.1711], ["O", 0.773, 0.7446, 0.1915], ["Ta", 0.7329, 0.608, 0.0991], ["O", 0.976, 0.4912, 0.8075], ["Ta", 0.3871, 0.9531, 0.1108], ["La", 0.9383, 0.405, 0.0106], ["O", 0.7487, 0.4945, 0.9565], ["Ta", 0.5452, 0.0487, 0.3191], ["N", 0.4551, 0.0973, 0.1821], ["Ta", 0.7978, 0.207, 0.6674], ["O", 0.9012, 0.2757, 0.2837], ["N", 0.6051, 0.1605, 0.5988], ["O", 0.9617, 0.2219, 0.6724], ["Ta", 0.166, 0.5283, 0.5141], ["O", 0.9206, 0.6327, 0.0346], ["O", 0.615, 0.9436, 0.4435], ["Ta", 0.2906, 0.9758, 0.5406], ["O", 0.9746, 0.8714, 0.5349], ["N", 0.6908, 0.032, 0.009], ["O", 0.3317, 0.8297, 0.2208], ["N", 0.7573, 0.5652, 0.7173], ["O", 0.5269, 0.4771, 0.8953], ["N", 0.5013, 0.3681, 0.6853], ["N", 0.6674, 0.7173, 0.9612], ["Ta", 0.2426, 0.4636, 0.1297], ["N", 0.7906, 0.04, 0.6192], ["N", 0.0405, 0.893, 0.0096], ["Ta", 0.6843, 0.195, 0.982], ["O", 0.7989, 0.8981, 0.8293], ["O", 0.0198, 0.0834, 0.3707], ["O", 0.8517, 0.8998, 0.3508], ["O", 0.7099, 0.8193, 0.6153], ["O", 0.0074, 0.0098, 0.7231], ["Ta", 0.0556, 0.2188, 0.2577], ["O", 0.2119, 0.3697, 0.4714]]}, "run_times": ["r²SCAN and HSE06 on the channel's crystal in our DFT code (4 atoms): 11 s on 16 vCPUs (Intel Xeon).", "melt, quench and vibrations of the glass with PET-MAD, 6 runs (99 atoms): 2,237 to 3,232 s each on 4 vCPUs (AMD EPYC).", "r²SCAN relaxation of the glass in our DFT code, 6 runs (99 atoms): 227 to 2,453 s each on 16 vCPUs (AMD EPYC, Intel Xeon).", "levels of the glass in our DFT code, once with HSE06 and twice with dielectric-dependent PBE0, 6 runs (99 atoms): 303 to 425 s each on 16 vCPUs (Intel Xeon).", "melt and quench of the insulator on the channel with PET-MAD, 10 runs (281 atoms): 1,267 to 1,944 s each on 16 vCPUs (AMD EPYC).", "r²SCAN relaxation of the stack in our DFT code, 10 runs (371 atoms): 346 to 812 s each on 16 vCPUs (AMD EPYC, Intel Xeon)."]}